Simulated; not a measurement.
{"molecule": "Zr(vinyl)(NMe2)3", "what": "The cross section and rate for the ionisation of tris(dimethylamido)(vinyl)zirconium by electrons, with its polarisability, in the gas", "formula": "C8H21N3Zr", "ligands": {"vinyl": "vinyl", "NMe2": "dimethylamido"}, "about": "Each species is calculated as one molecule in vacuum, in its lowest form found. Molecules are chosen to fill series, and some have never been made.", "series": ["The ions of M(vinyl)(NMe2)3, in the gas", "The ions of Zr(NMe2)3X, in the gas", "The ions of Zr(vinyl)X3, in the gas", "The ions of Zr(vinyl)₄₋ₙ(NMe2)ₙ, in the gas"], "method": {"structure": "The lowest form found of the neutral, a singlet, from starts that the learned potential OrbMol-v2 proposed. It was relaxed in ωB97X-D3(BJ), in PySCF.", "cross_section": "The binary-encounter-Bethe (BEB) model of Kim and Rudd (Phys. Rev. A 50, 3954), a formula with no fitted constant, on the binding and kinetic energies of Hartree–Fock orbitals from PySCF 2.15.1. Those are in def2-TZVP. The level with the largest share (80%) of the orbital that ωB97X-D3(BJ)'s ion lacks is moved to ωB97M-V's vertical ionisation energy, as is any that lies above that, and the others keep Hartree–Fock's energies, which are often too deep. The rates depend strongly on those levels, so they're rougher than the peak. It's the total over all the ions that a collision gives, but leaves out excitation followed by autoionisation. Orbitals of like energies are listed together. Atoms beyond Ne have that basis uncontracted, and SBKJC core potentials, after Huo and Kim (Chem. Phys. Lett. 319, 576). Ionisation from those cores is left out.", "on_G₀W₀'s_levels": "The same sum, on ωB97X-D3(BJ)'s orbitals in that basis, with their binding energies from PySCF's G₀W₀ (density-fitted, by analytic continuation), and with no level moved. Each estimates a band of the photoelectron spectrum, without spin–orbit coupling, though beyond about 20 eV a real band often breaks up into satellites. Levels that DFT puts deeper than 40 eV only keep DFT's energies, and are marked so. A level's make-up is Löwdin's, in the free atoms' orbitals.", "dipole_and_polarisability": "ωB97M-V without its VV10 term, in PySCF, with all electrons in x2c-TZVPPall and diffuse functions. The polarisability is the electronic part alone, from the dipole in small static fields."}, "checks_against_measurements": ["On 1 measured peak cross section of a transition metal's compound, BEB on Hartree–Fock's levels is off by 0.30 Å² (2.0%), but that is too few to judge. BEB on G₀W₀'s levels is off by 9.7%.", "The rates, and the cross sections away from the peak, aren't checked.", "On 23 measured first photoelectron bands of transition metals' compounds (mostly closed shells), G₀W₀ is off by a mean of 0.25 eV (2.6%) and at most 0.7 eV, which passes the limit of 5% that was set beforehand. Their deeper levels aren't checked.", "On 16 measured polarisabilities (of hydrides, halides, three metallocenes and OsO4), ωB97M-V is off by a mean of 0.31 Å³ (3.6%), which passes the limit of 6% that was set beforehand, as do its trends. It had no case like this one, so this counts as unchecked."], "vertical_ionisation_energy_eV": {"ωB97M-V": 7.89, "PBE0-D3(BJ)": 7.37, "r²SCAN-D4": 7.01, "B2GP-PLYP-D3(BJ)": 7.86}, "Hartree–Fock_orbitals_[binding_eV,kinetic_eV,electrons]": [[9.1, 36.8, 4, "moved to the ionisation energy"], [9.4, 39.4, 2], [9.7, 30.0, 2], [10.3, 32.8, 2], [12.1, 41.8, 2], [12.4, 42.1, 4], [13.9, 33.5, 6], [14.2, 32.2, 2], [14.7, 27.5, 6], [16.1, 27.1, 2], [16.2, 33.4, 6], [16.8, 27.5, 10], [17.3, 27.5, 2], [20.0, 33.1, 2], [22.3, 39.9, 6], [25.8, 36.7, 6], [26.9, 40.3, 2], [31.7, 47.2, 6], [40.9, 40.3, 6], [68.1, 27.7, 2], [305.8, 436.0, 16], [422.3, 601.9, 6]], "BEB_cross_section_Å²": {"8 eV": 0.0423, "10 eV": 1.03, "12 eV": 2.62, "15 eV": 5.58, "20 eV": 12.3, "30 eV": 22.5, "50 eV": 31.1, "70 eV": 32.9, "100 eV": 32.1, "200 eV": 25.5, "500 eV": 15.0, "1000 eV": 9.07}, "its_peak": {"eV": 74, "Å²": 33.0}, "BEB_rate_coefficient_for_Maxwellian_electrons_m³_per_s": {"kT = 2 eV": {"value": 1.4e-15, "with_the_methods'_highest_and_lowest_ionisation_energies": [1.4e-15, 2.2e-15]}, "kT = 3 eV": {"value": 8.8e-15, "with_the_methods'_highest_and_lowest_ionisation_energies": [8.8e-15, 1.1e-14]}, "kT = 5 eV": {"value": 4.9e-14, "with_the_methods'_highest_and_lowest_ionisation_energies": [4.9e-14, 5.6e-14]}, "kT = 10 eV": {"value": 2.3e-13, "with_the_methods'_highest_and_lowest_ionisation_energies": [2.3e-13, 2.5e-13]}}, "on_G₀W₀'s_levels": {"G₀W₀_levels_[binding_eV,kinetic_eV,electrons,make-up]": [[8.1, 40.0, 2, "62% N 2p"], [8.3, 40.0, 4, "61% N 2p"], [9.1, 33.7, 2, "48% C 2p"], [9.4, 28.2, 2, "85% C 2p"], [10.9, 43.8, 4, "45% N 2p"], [11.1, 43.6, 2, "42% N 2p"], [13.0, 33.6, 8, "55% C 2p, 32% H 1s"], [13.8, 28.1, 6, "59% C 2p, 37% H 1s"], [14.6, 27.3, 2, "66% C 2p, 27% H 1s"], [15.0, 34.0, 6, "49% C 2p, 27% N 2p"], [15.4, 28.2, 10, "51% C 2p, 24% H 1s"], [15.9, 27.5, 2, "48% C 2p, 23% H 1s"], [17.7, 33.8, 2, "32% H 1s, 32% C 2p"], [19.7, 41.0, 6, "32% H 1s, 23% C 2p"], [22.8, 38.7, 8, "52% C 2s, 28% H 1s"], [26.9, 47.8, 6, "40% N 2s, 28% C 2s"], [35.6, 40.2, 6, "94% Zr 4p"], [59.7, 27.7, 2, "95% Zr 4s", "DFT's"], [279.7, 435.5, 16, "99% C 1s", "DFT's"], [391.3, 601.4, 6, "100% N 1s", "DFT's"]], "BEB_cross_section_Å²": {"10 eV": 1.22, "12 eV": 3.23, "15 eV": 7.05, "20 eV": 15.3, "30 eV": 26.8, "50 eV": 35.8, "70 eV": 37.5, "100 eV": 36.3, "200 eV": 28.5, "500 eV": 16.6, "1000 eV": 10.0}, "its_peak": {"eV": 72, "Å²": 37.5}, "BEB_rate_coefficient_for_Maxwellian_electrons_m³_per_s": {"kT = 2 eV": 1.7e-15, "kT = 3 eV": 1.1e-14, "kT = 5 eV": 5.9e-14, "kT = 10 eV": 2.8e-13}, "agreement": "Its first level, at 8.09 eV, is 2% above ωB97M-V's vertical ionisation energy. Its peak is 14% above that on Hartree–Fock's levels, and its rate at kT = 3 eV is 22% above theirs."}, "in_ωB97M-V": {"dipole_moment_D": 1.6, "mean_polarisability_Å³": 26.3}, "atoms_in_ωB97X-D3(BJ)_Å": "Zr 0.000 0.000 0.000; C -2.388 -1.107 1.726; C -1.224 -0.442 1.849; H -3.050 -1.339 2.574; H -2.751 -1.464 0.750; H -0.969 -0.140 2.880; C 2.396 0.419 1.530; N 1.937 -0.414 0.434; C 2.921 -1.361 -0.034; H 2.683 -0.177 2.418; H 3.263 1.048 1.246; H 1.592 1.108 1.857; H 2.506 -1.967 -0.855; H 3.829 -0.855 -0.416; H 3.243 -2.053 0.770; C -0.561 -2.588 -1.124; N -0.722 -1.190 -1.479; C -1.402 -0.980 -2.735; H -0.046 -2.684 -0.147; H -1.533 -3.108 -1.017; H 0.045 -3.142 -1.867; H -2.421 -1.417 -2.730; H -1.498 0.097 -2.942; H -0.853 -1.437 -3.581; C -1.643 2.264 -0.721; N -0.252 1.969 -0.423; C 0.608 3.128 -0.456; H -1.775 2.674 -1.742; H -2.257 1.344 -0.657; H -2.079 2.985 -0.003; H 1.645 2.840 -0.218; H 0.292 3.897 0.276; H 0.615 3.607 -1.455", "run_times": ["ωB97X-D3(BJ) relaxations of a neutral species, with its vibrations, and its single points in four functionals and with spin–orbit coupling, and its ions at that structure, its Hartree–Fock orbitals and its dipole in small fields, in PySCF (33 atoms): 1,891 s on 16 vCPUs (AMD EPYC).", "ωB97X-D3(BJ) single points of a neutral and its cation, with the neutral's Hartree–Fock orbitals and G0W0 levels, in PySCF (33 atoms): 531 s on 16 vCPUs (Intel Xeon)."]}